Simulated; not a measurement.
{"formula": "K2LiAgCl4", "space_group": "Imma", "property": "band gap", "method": {"name": "HSE06, without phonons or spin–orbit coupling, but for the values that name the coupling", "program": "dft"}, "notes": ["Coordinates of k are in the reciprocal axes of the conventional cell."], "structure": {"cell": {"a": 8.03, "b": 8.277, "c": 11.542}, "sites": [["K", "4a", 0, 0, 0], ["K", "4c", 0.25, 0.25, 0.25], ["Li", "4d", 0.25, 0.25, 0.75], ["Ag", "4b", 0, 0, 0.5], ["Cl", "8h", 0, 0.0317, 0.741], ["Cl", "8i", 0.2293, 0.25, 0.5173]], "relaxed_in": "r²SCAN+rVV10", "starting_structure": "a calculated one from the Alexandria database"}, "values": {"band_gap_eV": 4.65, "gap_type": "indirect", "valence_top_at": "zone-boundary point k = (0.5, 0, 0.5)", "conduction_bottom_at": "Γ", "least_direct_gap_eV": 4.78, "least_direct_gap_at": "Γ", "band_gap_with_spin_orbit_eV": 4.62}, "ground_state": {"method": "r²SCAN+rVV10", "program": "dft", "energy_above_hull_meV_per_atom": 51, "band_gap_eV": 3.62, "magnetic_order": "none"}, "notes_on_the_results": {"notes": ["The gap with spin–orbit coupling is HSE06's, less the 0.03 eV that the coupling takes from the gap in r²SCAN on this structure.", "The remaining notes are on the crystal's structure and ground state.", "The crystal's relaxation began in space group C2/c with 16 atoms in the primitive cell, and ended within 0.03 Å of the higher symmetry of space group Imma."], "on_the_method": {"known_error": "In our tests on ten ionic halides to which it gave 4 to 6 eV, HSE06 was 1.1 to 2.6 eV narrower than the measured band gap."}}, "run_times": {"this_property": ["HSE06 single point with band energies (16 atoms, 16 k-points, bands at 3 k-points): 27 s on 16 vCPUs (Intel Xeon).", "r²SCAN single point, 2 runs (16 atoms): 13 s (3×3×3 k-mesh) and 29 s (5×5×5 k-mesh) on 4 vCPUs (Intel Xeon).", "r²SCAN single point with band energies (16 atoms, 3×3×3 k-mesh, bands at 55 k-points): 8 s on 16 vCPUs (Intel Xeon).", "r²SCAN single point with band energies, 2 runs (16 atoms, 3×3×3 k-mesh): 19 s (bands at 20 k-points) and 21 s (bands at 15 k-points) on 4 vCPUs (Intel Xeon).", "r²SCAN+SOC single point with band energies (16 atoms, 3×3×3 k-mesh, with a search for the band edges over many further k-points): 27 s on 16 vCPUs (Intel Xeon).", "Together these used 22 vCPU-minutes.", "Of these, the runs added for a study of the band edges with spin–orbit coupling (methods run: r²SCAN, r²SCAN+SOC) used 15 vCPU-minutes.", "A calculation may also rest on runs that weren't added for it."]}}